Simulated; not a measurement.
{"formula": "Ba2ScOsO6", "space_group": "Fm-3m", "property": "band gap", "method": {"name": "HSE06, without phonons or spin–orbit coupling", "program": "dft", "known_error": "In our one test on a magnet of a 4d or 5d metal HSE06's gap was about 2 eV wider than the measured one, and in 44 magnetic insulators of 3d metals it missed by 0.7 eV on average."}, "notes": ["Whether the gap is direct is judged in the zone of the magnetic cell, which is twice as large as the crystal's primitive cell and folds its bands.", "Spin–orbit coupling, which is left out, may change this gap.", "The remaining notes are on the crystal's structure and ground state.", "The magnetic orders were compared without spin–orbit coupling, which is strong on Os, and can change which is lowest.", "r²SCAN can choose the wrong magnetic order, or give one to a crystal that really has none."], "caution": "Some of these results are doubtful; see the notes after them.", "values": {"band_gap_eV": 1.7, "gap_type": "indirect", "least_direct_gap_eV": 1.98, "band_gap_with_spin_orbit_eV": null}, "structure": {"cell": {"a": 8.157}, "sites": [["Ba", "8c", 0.25, 0.25, 0.25], ["Sc", "4a", 0, 0, 0], ["Os", "4b", 0.5, 0.5, 0.5], ["O", "24e", 0.2583, 0, 0]], "relaxed_in": "r²SCAN", "starting_structure": "a calculated one from the Materials Project"}, "ground_state": {"method": "r²SCAN", "program": "dft", "energy_above_hull_meV_per_atom": 0, "band_gap_eV": 0.52, "band_gap_with_spin_orbit_eV": 0.53, "magnetic_order": "antiferromagnetic"}, "notes_on_the_results": {"notes": ["HSE06 can hold up moments and open a false gap in a compound of a 4d or 5d metal that is really a metal, as many ruthenates and molybdates are.", "HSE06 with spin–orbit coupling isn't set up here for magnets. The change that the coupling makes in r²SCAN would leave a gap of 1.71 eV, but what it does to this partly filled shell there needn't hold in HSE06."]}, "run_times": {"this_property": ["HSE06 single point with band energies (20 atoms, 32 k-points, bands at 1 k-point, spin-polarised): 26 s on 16 vCPUs (AMD EPYC)."]}}